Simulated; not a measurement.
{"formula": "HTeO3", "space_group": "Pna2_1", "property": "spin–orbit splittings at the band edges", "method": {"name": "r²SCAN with spin–orbit coupling", "program": "dft", "known_error": "In our tests on 11 semiconductors with no atom heavier than tellurium, r²SCAN's split-off energies were typically 5% under the measured ones (in Carrier and Wei, arXiv:cond-mat/0403409), while its gaps are usually too narrow, and its spin splittings have had only one test against measurement (Sakano et al., arXiv:1205.3005)."}, "notes": ["The bands, and so the gap, were made self-consistent with spin–orbit coupling, with no atom moved.", "Coordinates of k are in the reciprocal axes of the conventional cell.", "The remaining notes are on the crystal's structure and ground state.", "The gap in r²SCAN+rVV10 is typically 20 to 30% too narrow, by our tests."], "caution": "The crystal's structure or ground state is in some doubt; see the notes after the results.", "structure": {"cell": {"a": 12.017, "b": 8.018, "c": 4.726}, "sites": [["H", "4a", 0.2224, 0.1145, 0], ["H", "4a", 0.2495, 0.385, 0.1966], ["Te", "4a", 0.0603, 0.6404, 0.0437], ["Te", "4a", 0.1104, 0.0343, 0.4099], ["O", "4a", 0.0152, 0.9073, 0.6687], ["O", "4a", 0.0492, 0.546, 0.4057], ["O", "4a", 0.0762, 0.2349, 0.6123], ["O", "4a", 0.1484, 0.838, 0.2204], ["O", "4a", 0.209, 0.1693, 0.1837], ["O", "4a", 0.2323, 0.0048, 0.6764]], "relaxed_in": "r²SCAN+rVV10", "starting_structure": "a calculated one from the Materials Project"}, "values": {"r²SCAN_gap_without_the_coupling_eV": 3.1, "r²SCAN_gap_with_the_coupling_eV": 3.09, "valence_top_at": "Γ", "conduction_bottom_at": "near k = (0, 0.33, 0)", "valence_spin_splitting_meV": 0, "valence_spin_splitting_coefficient_α_eV_Å": "under 0.05", "conduction_spin_splitting_meV": 20}, "ground_state": {"method": "r²SCAN+rVV10", "program": "dft", "energy_above_hull_meV_per_atom": 0, "magnetic_order": "none"}, "notes_on_the_results": {"notes": ["Without the coupling, neither edge is a threefold level that lies clear of the other bands, so no split-off energy is given.", "Spins at the valence edge: the band's two branches lie within 1 meV of each other. Near Γ they have no splitting that is linear in k, or one with a coefficient under 0.05 eV Å. The fit gives about 0.031, which is too small to be resolved here.", "Spins at the conduction edge: the band's two branches lie 20 meV apart. The edge lies 0.131 Å⁻¹ from the zone-boundary point k = (0, 0.5, 0), where time reversal makes them meet, and 22 meV lower than the band there. That is more than the splitting, so the edge has been moved by something else, and no linear coefficient describes it. Close to that point the band's branches part by 2αk, with α of 0.28 eV Å along [0 1 0] and next to nothing across it, which doesn't count as the edge's.", "The remaining notes are on the crystal's structure and ground state.", "Only estimates put some other structures of this formula higher, so one may still be lower. They rest partly on a stored DFT result in the DFT code's r²SCAN+D4, shifted by a fit to the scale of the DFT code's r²SCAN+rVV10, and partly on a structure that a learned potential relaxed, and DFT didn't."]}, "run_times": {"this_property": ["r²SCAN single point (40 atoms, 24 k-points): 26 s on 4 vCPUs (AMD EPYC).", "r²SCAN single point (40 atoms, 96 k-points): 20 s on 16 vCPUs (AMD EPYC).", "r²SCAN single point with band energies, 3 runs (40 atoms, 24 k-points): from 10 s (bands at 7 k-points) to 26 s (bands at 44 k-points) on 16 vCPUs (AMD EPYC), summing to 50 s.", "r²SCAN+SOC single point with band energies (40 atoms, 24 k-points, with a search for the band edges over many further k-points): 2.5 min on 16 vCPUs (AMD EPYC).", "Together these used 61 vCPU-minutes."]}}